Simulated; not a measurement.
{"formula": "CsRb2CeF6", "space_group": "P2_1/c", "property": "magnetic ground state among collinear orders", "method": {"name": "r²SCAN+U (U = 1 eV on Ce)", "program": "dft", "known_error": "On oxides and halides of Ce and uranium we have tested it on only two measured magnets, which are too few to give its error."}, "notes": ["The moments are spins alone, and a site's is that within a sphere whose radius is about 0.4 of its atom's shortest bond.", "The electrons with a U may settle in several states, and this is the lowest that a search found in this cell. The moment on Ce is the spin alone, without the orbital moment, which opposes the spin and is usually larger.", "In our tests on UO₂, CeO₂ and CeF₃, the gap in r²SCAN+U was about 1 to 3 eV too narrow (against the measured gaps in Chen and Kaltsoyannis, J. Phys. Chem. C 126, 11426, 2022; Lukens et al., Chemical Science, 2023; and Itoh et al., Journal of Luminescence, 2009)."], "caution": "Some of these results are doubtful; see the notes after them.", "structure": {"cell": {"a": 6.777, "b": 7.178, "c": 11.56, "beta": 123.78}, "sites": [["Cs", "2a", 0, 0, 0], ["Rb", "4e", 0.2169, 0.0428, 0.7297], ["Ce", "2d", 0.5, 0, 0.5], ["F", "4e", 0.1792, 0.1564, 0.4697], ["F", "4e", 0.2412, 0.7498, 0.3988], ["F", "4e", 0.4126, 0.0989, 0.2865]], "relaxed_in": "r²SCAN+U (U = 1 eV on Ce)", "starting_structure": "a calculated one from the Alexandria database"}, "values": {"magnetic_order": "ferromagnetic", "kind_of_order_is_decided_in_this_method": false, "net_moment_μB_per_formula_unit": 1.0, "magnetisation_T": 0.05, "site_moments_μB": {"Ce": 0.93}, "list_of_orders": [{"order": "spins opposed in all of the Ce–Ce pairs at 6.78 Å, half at 6.80 Å and none at 7.18 Å", "energy_meV_per_magnetic_atom": -0.4}, {"order": "spins opposed in all of the Ce–Ce pairs at 6.78 Å, half at 6.80 Å and all at 7.18 Å", "energy_meV_per_magnetic_atom": -0.3}, {"order": "spins opposed in none of the Ce–Ce pairs at 6.78 Å, half at 6.80 Å and all at 7.18 Å", "energy_meV_per_magnetic_atom": 0.0}, {"order": "spins opposed in none of the Ce–Ce pairs at 6.78 Å, half at 6.80 Å and none at 7.18 Å", "energy_meV_per_magnetic_atom": 0.0}, {"order": "parallel spins", "energy_meV_per_magnetic_atom": 0}]}, "ground_state": {"method": "r²SCAN+U", "program": "dft", "energy_above_hull_meV_per_atom": 30}, "notes_on_the_results": {"notes": ["By their coarse meshes of k-points, the list's energies can be several meV off.", "The lowest orders that were compared lie within 1 meV per magnetic atom of each other, so in this method the crystal would order only below about 10 K, if at all, unless other pairs of spins couple more strongly.", "The magnetic order is undecided, since the lowest states are too close to rank with confidence. One of them has opposed spins and no net moment, and the values are for another.", "This is the lowest state found from nine collinear starts. The list's distances and energies, per Ce, are from rougher runs with fewer k-points, on the structure relaxed from parallel spins. With the full k-points, and relaxed only where that promised a gain, the best other state lies within 0.1 meV per Ce of it. The list leaves out further states, from 0.0 up."]}}